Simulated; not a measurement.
{"formula": "AgCuAl2O4", "space_group": "P-6m2", "property": "point defect", "of": {"defect": "Cu on Ag's site"}, "method": {"name": "r²SCAN supercell at one k-point, searched from several starting structures in PBEsol, corrected for its size, and set against HSE06's band edges", "program": "VASP 6.6.1, with our DFT code for the band edges and the permittivity, and pydefect 0.10.1 for the correction", "known_error": "This sort of defect wasn't checked systematically, but donors' levels deeper than 0.1 eV were 0.4 eV from measured ones on average, and anion vacancies' 0.6 eV; formation energies were 0.5 eV off for Schottky and Frenkel pairs, nearly all in halides, and a like calculation of neutral oxygen vacancies was 0.8 eV off."}, "notes": ["Charges from +2 to −2 were calculated, in a supercell of 96 atoms whose images lie 9.9 Å apart. There, at one mean-value k-point, away from Γ, VASP relaxed twelve defect structures with PBEsol, and then, with r²SCAN, the best at each charge that the defect held. A relaxation stops, often at its first step in the second functional, once it is predicted to gain under 4 meV more in the first or 8 meV in the second, and that gain is counted. One that runs out of steps may have up to 50 meV left. The size correction (after Kumagai and Oba) uses a static permittivity of 7.4 to 10.7 by axis.", "Where Cu has a partly filled d or f shell, its levels are less sure, since r²SCAN misplaces such a shell.", "An electron that might trap itself beside it wasn't sought. Places off the site weren't searched at a charge of 0, and so small an ion may lie lower at one. Only the nearest neighbours are listed, so longer bonds may be left out.", "The remaining notes are on the crystal's structure and ground state.", "r²SCAN binds monovalent Cu in oxides too weakly against divalent Cu and the metal, by about 0.1 eV for each Cu atom in our test against measurement. So it makes Cu₂O unstable against CuO and Cu, though the real one is stable.", "r²SCAN puts Cu's and Ag's filled d levels too high, so such a compound's gap is typically 0.8 to 1.5 eV too narrow, and can close."], "values": {"host_band_gap_eV": 2.34, "stable_charges": [0], "transition_levels": [], "formation_energy_with_fermi_level_at_valence_band_top_eV": {"0": -0.02}, "formation_energy_with_fermi_level_in_mid_gap_eV": -0.02, "growth_for_these_energies": {"favours_the_defect": "most", "chemical_potentials_from_elements_at_0_K_eV": {"Cu": -0.22, "Ag": 0.0}, "in_equilibrium_with": ["the phases into which the crystal would decompose, in its place", "solid CuAlO₂ from the Materials Project"]}, "opposite_growth": {"chemical_potentials_from_elements_at_0_K_eV": {"Cu": -0.44, "Ag": 0.0}, "in_equilibrium_with": ["the phases into which the crystal would decompose, in its place", "elemental Ag", "O₂ gas at 1000 K and 1 bar", "solid Al₂O₃ from the Materials Project"], "adds_to_formation_energy_eV": 0.22}}, "structure": {"cell": {"a": 2.864, "c": 11.775}, "sites": [["Ag", "1a", 0, 0, 0], ["Cu", "1d", "1/3", "2/3", 0.5], ["Al", "2i", "2/3", "1/3", 0.2606], ["O", "2g", 0, 0, 0.1794], ["O", "2h", "1/3", "2/3", 0.3421]], "relaxed_in": "r²SCAN", "starting_structure": "a calculated one from the Open Quantum Materials Database"}, "ground_state": {"method": "r²SCAN", "program": "our DFT code", "energy_above_hull_meV_per_atom": 27, "magnetic_order": "none"}, "notes_on_the_results": {"notes": ["Aligned by the mean electrostatic potential, HSE06's valence-band top lies 0.83 eV below r²SCAN's, and its conduction-band bottom 0.20 eV above r²SCAN's, whose gap is 1.31 eV with the supercell's settings. Unless it is said below, a deep level stays put while those edges move, so its depth changes by that edge's shift.", "The defect is neutral at every Fermi level, with no level in the gap.", "At a charge of 0, it has 2 O at 1.98 Å, where Ag had 2 O at 2.11 Å.", "These energies put the crystal 27 meV per atom above its competing phases of other formulas, which is within the functional's error, so it is taken as level with them, which narrows the chemical potentials' range or fixes them.", "O₂ is taken as no richer than at 1000 K and 1 bar, and all else is at 0 K. When neutral it costs about nothing, so it mixes freely with the host."]}, "run_times": {"this_property": ["Our DFT code, r²SCAN single point (8 atoms, 128 k-points): 7 s on 4 vCPUs (AMD EPYC).", "Our DFT code, HSE06 single point with band energies (8 atoms, 300 k-points, bands at 4 k-points): 55 s on 16 vCPUs (AMD EPYC).", "Our DFT code, r²SCAN single point with band energies (8 atoms, 300 k-points, bands at 4 k-points): 6 s on 4 vCPUs (AMD EPYC).", "Our DFT code, r²SCAN DFPT Γ-point phonons, permittivity and Born charges with their ground state (8 atoms, 300 k-points, further k-points of its own for the field's response): 18 s on 16 vCPUs (AMD EPYC).", "pydefect, finite-size charge corrections, 11 runs: 2 to 3 s each on 4 vCPUs (AMD EPYC), summing to 31 s.", "Its runs, timed or not, include those on the perfect crystal, and any on an element, but not those behind its hull of competing phases."]}}